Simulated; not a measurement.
{"formula": "La2Ir3AuAs4", "space_group": "P-4m2", "property": "electric field gradients and quadrupole couplings", "method": {"name": "r²SCAN", "program": "dft", "known_error": "These runs use the DFT code's usual PAW data, as the ground state did."}, "notes": ["The gradients are for atoms at rest. Vzz is the tensor's principal value of largest size. A coupling is the size of eQVzz/h, for the isotope's tabulated quadrupole moment Q (Stone, IAEA, INDC(NDS)-0833, 2021). A site's number counts its element's sites in the structure's order.", "Spin–orbit coupling is left out, which can move the gradients at and beside Ir and Au. In our tests it moved some heavy elements' by next to nothing, and Bi's in Bi₂Se₃ by over half.", "The gradients are those of the magnetic state, whose order, uneven filling of the orbitals or slight distortion can give a site a gradient or an asymmetry that the structure's symmetry forbids. Where it makes a site's atoms differ, the largest is given. An NQR line leaves out the hyperfine field of that order, which would split it."], "caution": "Some of these results are doubtful; see the notes after them.", "values": {"sites": {"La": {"Vzz_1e21_V_per_m2": 2.57, "asymmetry": 0.48, "isotope": "139La", "quadrupole_coupling_size_MHz": 12.8, "highest_NQR_line_MHz": 2.68}, "Ir1": {"Vzz_1e21_V_per_m2": -14.6, "asymmetry": 0.0, "isotope": "191Ir", "quadrupole_coupling_size_MHz": 288, "highest_NQR_line_MHz": 144}, "Ir2": {"Vzz_1e21_V_per_m2": -7.59, "asymmetry": 0.16, "isotope": "191Ir", "quadrupole_coupling_size_MHz": 150, "highest_NQR_line_MHz": 75.2}, "Au": {"Vzz_1e21_V_per_m2": -2.94, "asymmetry": 0.0, "Vzz_axis": "along c", "isotope": "197Au", "quadrupole_coupling_size_MHz": 38.9, "highest_NQR_line_MHz": 19.5}, "As1": {"Vzz_1e21_V_per_m2": -4.45, "asymmetry": 0.0, "isotope": "75As", "quadrupole_coupling_size_MHz": 33.4, "highest_NQR_line_MHz": 16.7}, "As2": {"Vzz_1e21_V_per_m2": -5.38, "asymmetry": 0.0, "isotope": "75As", "quadrupole_coupling_size_MHz": 40.4, "highest_NQR_line_MHz": 20.2}, "As3": {"Vzz_1e21_V_per_m2": -3.26, "asymmetry": 0.98, "isotope": "75As", "quadrupole_coupling_size_MHz": 24.5, "highest_NQR_line_MHz": 14.1}}}, "structure": {"cell": {"a": 4.433, "c": 9.863}, "sites": [["La", "2g", 0, 0.5, 0.2552], ["Ir", "1a", 0, 0, 0], ["Ir", "2g", 0, 0.5, 0.6103], ["Au", "1b", 0.5, 0.5, 0], ["As", "1c", 0.5, 0.5, 0.5], ["As", "1d", 0, 0, 0.5], ["As", "2g", 0, 0.5, 0.8588]], "relaxed_in": "r²SCAN", "starting_structure": "a calculated one from the Alexandria database"}, "ground_state": {"method": "r²SCAN", "program": "dft", "energy_above_hull_meV_per_atom": 88, "magnetic_order": "ferromagnetic", "kind_of_order_is_decided_in_this_method": false}, "notes_on_the_results": {"notes": ["By Löwdin's projections in the DFT code, Au's d orbitals hold 9.59 electrons, and dxy + dx²−y² − (dxz + dyz)/2 − dz² is +0.04, with z along the axis of Vzz. These counts move charge from anions to cations, so they compare only between sites with like neighbours, and to about 0.03 electron. A positive imbalance makes Vzz more positive, but uneven p orbitals, which aren't counted, often outweigh it.", "The gradient at Au is less sure than the known error says. Those of linear gold(I) were 11 to 38% too small, and those of square-planar gold(III) up to 1.9 mm/s off, most of all where the measured one is near zero.", "The gradient at Ir1 and Ir2 is less sure than the known error says.", "At La, Ir1, Ir2, As1, As2 and As3, a coarser mesh of k-points may change the gradient by up to a quarter, or by 0.04 × 10²¹ V/m² where it is small.", "Where the asymmetry is near 1, Vzz's sign and axis say little.", "The remaining notes are on the crystal's structure and ground state.", "The magnetic order is undecided, since the lowest states are too close to rank with confidence. DFT often gives a metal weak moments that the real one lacks, so this one's may not be real."]}, "run_times": {"this_property": ["r²SCAN single point with electric field gradients (10 atoms, 2,028 k-points, spin-polarised): 5.1 min on 16 vCPUs (Intel Xeon).", "r²SCAN single point with electric field gradients on a coarser k-mesh as a check (10 atoms, 968 k-points, spin-polarised): 6.7 min on 4 vCPUs (Intel Xeon).", "r²SCAN single point (10 atoms, 512 k-points, spin-polarised): 72 s on 16 vCPUs (Intel Xeon).", "Together these used 2.1 vCPU-hours."]}}